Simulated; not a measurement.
{"formula": "ZnSnSbAs", "space_group": "Cc", "property": "point defect", "of": {"defect": "Sb vacancy"}, "method": {"name": "r²SCAN+rVV10 supercell at one k-point, searched from several starting structures in PBEsol, corrected for its size, and set against HSE06's band edges", "program": "VASP 6.6.1, with our DFT code for the band edges and the permittivity, and pydefect 0.10.1 for the correction", "known_error": "Seven anion vacancies' levels were 0.6 eV from measured ones on average; formation energies were 0.5 eV off for Schottky and Frenkel pairs, nearly all in halides, and a like calculation of neutral oxygen vacancies was 0.8 eV off."}, "notes": ["The remaining notes are on the crystal's structure and ground state.", "The ground state's two gaps alone don't show whether spin–orbit coupling has inverted the bands.", "With spin–orbit coupling a gap in r²SCAN+rVV10 is usually too narrow, unless the bands are inverted, so it needn't be nearer the real one than the gap without."], "caution": "Some of these results are doubtful; see the notes after them.", "structure": {"cell": {"a": 8.575, "b": 8.574, "c": 7.418, "beta": 125.18}, "sites": [["Zn", "4a", 0, 0.1393, 0], ["Sn", "4a", 0.025, 0.3851, 0.5], ["Sb", "4a", 0.1249, 0.1114, 0.7507], ["As", "4a", 0.1498, 0.3632, 0.2494]], "relaxed_in": "r²SCAN+rVV10", "starting_structure": "a calculated one from the Open Quantum Materials Database"}, "values": {"host_band_gap_eV": 0.51, "stable_charges": [0, -1], "transition_levels": [{"charges": "0/-1", "above_valence_band_eV": 0.12, "below_conduction_band_eV": 0.39}], "formation_energy_with_fermi_level_at_valence_band_top_eV": {"+1": 1.75, "0": 1.6, "-1": 1.73}, "formation_energy_with_fermi_level_in_mid_gap_eV": 1.47, "growth_for_these_energies": {"favours_the_defect": "most", "chemical_potentials_from_elements_at_0_K_eV": {"Sb": -0.17}, "in_equilibrium_with": ["the phases into which the crystal would decompose, in its place", "elemental Sn", "elemental Zn", "solid ZnSnSb₂ from the Materials Project"]}, "opposite_growth": {"chemical_potentials_from_elements_at_0_K_eV": {"Sb": 0.0}, "in_equilibrium_with": ["the phases into which the crystal would decompose, in its place", "elemental Sb"], "adds_to_formation_energy_eV": 0.17}, "unpaired_electrons": {"0": 1, "-1": 0}}, "ground_state": {"method": "r²SCAN+rVV10", "program": "our DFT code", "energy_above_hull_meV_per_atom": 12, "magnetic_order": "none"}, "notes_on_the_results": {"notes": ["Charges from +3 to −1 were calculated, in a supercell of 48 atoms whose images lie 11.3 Å apart. There, at one mean-value k-point, away from Γ, VASP relaxed 13 defect structures with PBEsol, and then, with r²SCAN+rVV10, the best at each charge that the defect held. A relaxation stops, often at its first step in the second functional, once it is predicted to gain under 4 meV more in the first or 8 meV in the second, and that gain is counted. One that runs out of steps may have up to 50 meV left. The size correction (after Kumagai and Oba) uses a static permittivity of 14.4 to 17.0 by axis, from our DFT code's perturbation theory with r²SCAN. That functional gives this crystal a direct gap of only 0.19 eV, so the permittivity is a rough one, from a coarse k-mesh that avoids the points of high symmetry.", "Aligned by the mean electrostatic potential, HSE06's valence-band top lies 0.14 eV below r²SCAN+rVV10's, and its conduction-band bottom 0.20 eV above r²SCAN+rVV10's, whose gap is 0.17 eV with the supercell's settings. These values leave out spin–orbit coupling, which narrows the ground state's gap by 0.11 eV. Unless it is said below, a deep level stays put while those edges move, so its depth changes by that edge's shift.", "No positive state was found to be stable in the gap (though the crossing (+1/0) lies only 0.15 eV inside the valence band).", "At a charge of 0, with one unpaired electron and 57% of the atoms' spin on two Sn, one As and one Sb, its 2 nearest Zn (at first 2.63 Å away) move about 0.4 Å outwards, and its 2 nearest Sn (at first 2.81 Å away) move about 0.45 Å inwards. At a charge of −1, its 2 nearest Zn (at first 2.63 Å away) move about 0.35 Å outwards, and its 2 nearest Sn (at first 2.81 Å away) move about 0.55 Å inwards.", "These energies put the crystal 12 meV per atom above its competing phases of other formulas, which is within the functional's error, so it is taken as level with them, which narrows the chemical potentials' range or fixes them.", "With the Fermi level at the valence-band top, the formation energy is 3.60 eV at a charge of +3. By these runs that charge is never stable, and in a larger cell the defect may not keep it.", "The remaining notes are on the crystal's structure and ground state.", "In r²SCAN+rVV10, a gap as narrow as this crystal's is often half the real one, or less."]}, "run_times": {"this_property": ["Our DFT code, r²SCAN single point, 2 runs (8 atoms): 11 s (45 k-points) and 29 s (180 k-points) on 4 vCPUs (AMD EPYC).", "Our DFT code, r²SCAN single point with band energies (8 atoms, 5×5×5 k-mesh, bands at 194 k-points): 17 s on 16 vCPUs (AMD EPYC).", "Our DFT code, r²SCAN single point with band energies, 2 runs (8 atoms, 5×5×5 k-mesh): 19 s (bands at 5 k-points) and 26 s (bands at 20 k-points) on 4 vCPUs (AMD EPYC).", "Our DFT code, HSE06 single point with band energies, 2 runs (8 atoms, 75 k-points): 2.2 min (bands at 3 k-points) and 3.0 min (bands at 5 k-points) on 16 vCPUs (AMD EPYC).", "Our DFT code, r²SCAN single point with band energies (8 atoms, 75 k-points, bands at 4 k-points): 13 s on 4 vCPUs (AMD EPYC).", "Our DFT code, r²SCAN DFPT permittivity and Born charges with their ground state (8 atoms, 36 k-points): 1.9 min on 16 vCPUs (AMD EPYC).", "Our DFT code, r²SCAN DFPT Γ-point phonons with their ground state (8 atoms, 36 k-points): 28 s on 16 vCPUs (AMD EPYC).", "pydefect, finite-size charge corrections, 13 runs: 2 to 3 s each on 4 vCPUs, summing to 27 s.", "Its runs, timed or not, include those on the perfect crystal, and any on an element, but not those behind its hull of competing phases."]}}